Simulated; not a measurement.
{"formula": "Rb2NaCdF6", "space_group": "Fm-3m", "property": "band gap", "method": {"name": "HSE06, without phonons or spin–orbit coupling", "program": "The DFT code, with its own PAW data", "known_error": "We have no test on such magnets, and in our tests on 44 magnetic insulators of 3d metals HSE06 missed the measured gap by 0.7 eV on average."}, "notes": ["The remaining notes are on the crystal's structure and ground state.", "Without a U, r²SCAN can turn an insulating oxide or halide with moments into a metal.", "r²SCAN can give a metal moments that are too large, or that the real one lacks, and can choose the wrong order."], "caution": "The crystal's structure or ground state is in some doubt; see the notes after the results.", "values": {"band_gap_eV": 0.52, "gap_type": null, "least_direct_gap_eV": null, "sizes_of_the_largest_moments_within_atomic_spheres_μB": {"Cd": 0.22, "F": 0.14}}, "structure": {"cell": {"a": 8.696}, "sites": [["Rb", "8c", 0.25, 0.25, 0.25], ["Na", "4a", 0, 0, 0], ["Cd", "4b", 0.5, 0.5, 0.5], ["F", "24e", 0.2558, 0, 0]], "relaxed_in": "r²SCAN", "starting_structure": "a calculated one from the Alexandria database"}, "ground_state": {"method": "r²SCAN", "program": "dft", "energy_above_hull_meV_per_atom": 2, "band_gap_eV": 0.0, "magnetic_order": "ferromagnetic"}, "notes_on_the_results": {"notes": ["By itself the majority spin has a gap of 8.00 eV, and the minority spin one of 0.52.", "The band edges were sought over the whole zone, but the least direct gap wasn't.", "HSE06's state is the lowest that the DFT code found in a search among other orbitals, spin states and valences, in the ground state's cell and magnetic order.", "It lies 9.6 meV per atom below the state that HSE06 reaches without a search, which has no gap.", "Its orbitals appear to be complex ones, which carry currents even without spin–orbit coupling, since the DFT code gave up the symmetry between k and −k for them.", "Exact exchange can favour those in a structure that is held symmetric, whereas a distortion might favour real orbitals, with another gap.", "The search can miss a lower state, and doesn't try orders of the charges or orbitals that need a larger cell.", "The gap is from a k-mesh of 125 points, and changes by under 1% on one of 343.", "The structure was relaxed as a metal's, since r²SCAN leaves it no gap.", "The remaining notes are on the crystal's structure and ground state.", "The Cd ions lie on a symmetry axis and, by a rough count from the net moment, may have their d level partly filled. Uniform strains that split it led to no clearly lower state, but no run started from a Jahn–Teller distortion that alternates from ion to ion. So r²SCAN could have missed a gap that needs such a distortion, or an order of the orbitals or charges."]}, "run_times": {"this_property": ["HSE06 single point (10 atoms, 5×5×5 k-mesh, spin-polarised): 43 s on 16 vCPUs (Intel Xeon).", "HSE06 search for a lower state of the electrons (10 atoms, 5×5×5 k-mesh, spin-polarised): 21 min on 16 vCPUs (Intel Xeon).", "HSE06 single point with a search for the band edges (10 atoms, 5×5×5 k-mesh, spin-polarised): 7.1 min on 16 vCPUs (Intel Xeon).", "HSE06 single point with a search for the band edges, on a denser k-mesh (10 atoms, 7×7×7 k-mesh, spin-polarised): 8.1 min on 16 vCPUs (Intel Xeon).", "Together these used 9.9 vCPU-hours."]}}